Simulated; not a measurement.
{"formula": "TiTaB2", "space_group": "Amm2", "property": "phonon-limited electrical resistivity", "method": {"name": "Harmonic phonons and their coupling to the electrons by linear response in PBEsol, with spin–orbit coupling, and then the Boltzmann equation, whose result our own script scales to the converged plasma energy", "program": "dft", "known_error": "In our tests on 16 heavy metals it gave 0.6 to 1.3 times the measured resistivities, and typically 0.85 times."}, "notes": ["The mesh of phonons stands for a supercell 13 Å wide. The electrons' smearing of 0.4 eV, with which the phonons were calculated, can hide a weak charge-density wave. For the sums over the Fermi surface, the phonons and their coupling were interpolated onto a much denser mesh.", "The resistivity that is given without an axis is the inverse of the conductivity's mean over directions, the mean free path is a mean too, and the plasma energy a root mean square.", "In our tests on 19 superconductors, which were without spin–orbit coupling, λ in PBEsol missed the value inferred from experiment by a factor of 1.4 on average.", "It's in PBEsol since we don't run r²SCAN's linear response with spin–orbit coupling."], "caution": "Some of these results are doubtful; see the notes after them.", "structure": {"cell": {"a": 3.085, "b": 3.274, "c": 8.609}, "sites": [["Ti", "2a", 0, 0, 0], ["Ta", "2b", 0.5, 0, 0.2909], ["B", "2a", 0, 0, 0.7023], ["B", "2b", 0.5, 0, 0.5853]], "relaxed_in": "r²SCAN", "starting_structure": "a calculated one from the Open Quantum Materials Database"}, "values": {"resistivity_300K_microohm_cm": 12, "resistivity_by_axis_300K_microohm_cm": {"a": 6.6, "b": 19, "c": 20}, "resistivity_rise_300K_percent_per_K": 0.47, "resistivity_77K_microohm_cm": 0.81, "resistivity_of_8nm_wire_along_best_of_three_axes_300K_microohm_cm": 13, "current_weighted_mean_free_path_300K_nm": 9.9, "drude_lifetime_300K_fs": 18, "electronic_thermal_conductivity_by_wiedemann_franz_300K_W_per_m_K": 62, "plasma_energy_eV": 4.8, "plasma_energy_by_axis_eV": {"a": 6.5, "b": 3.8, "c": 3.6}, "root_mean_square_fermi_speed_1e6_m_per_s": 0.49, "states_of_both_spins_at_fermi_level_per_eV_per_atom": 0.4, "electron_phonon_coupling_lambda": 0.28, "transport_electron_phonon_coupling": 0.3, "phonon_energy_below_which_half_of_the_transport_coupling_lies_meV": 36, "phonon_energy_below_which_half_of_the_resistivity_at_77K_lies_meV": 20}, "ground_state": {"method": "r²SCAN", "program": "dft", "energy_above_hull_meV_per_atom": 0, "magnetic_order": "none"}, "notes_on_the_results": {"notes": ["The values aren't for the structure given, but for the one to which it relaxes again in PBEsol without spin–orbit coupling, where its volume is 1.4% smaller.", "The density of states is averaged over much less than 0.1 eV, and a mean over that range differs from it.", "In μΩ cm, the resistivity is 1207 times the transport coupling, λ_tr, over the square of the plasma energy in eV, times 0.78 for how fully 300 K excites the phonons, and times 0.97 for the rest: the current favours the states that scatter least, and the bands change within kT of the Fermi level. The rise with temperature and the value at 77 K are by Ziman's formula, which at 77 K lay 10 to 80% above the full Boltzmann equation in our tests.", "The wire is a square one along a, the best of three directions at right angles, whose walls scatter every electron diffusely. Wires in other directions may differ: in our two tests on cubic metals, they gave up to 7% more in NiAl, and about twice as much in ReO₃.", "The mean free path isn't scaled to the converged plasma energy, and its convergence with the mesh for the Fermi surface wasn't checked. With an eighth of the points on the mesh for the Fermi surface, the resistivity comes out within 1%, and the wire's differs by under 1%. The full mesh's density of states is within 3% of the converged one. The phonons' own mesh wasn't refined. At q = (0, 0.5, 0.5), q = (0.5, 0, 0) and q = (0.5, 0, 1) in the reciprocal axes of the cell that is given, where a distortion would double the primitive cell, the phonons are merely interpolated, so an instability there could be missed."]}, "run_times": {"this_property": ["PBEsol single point (4 atoms, 200 k-points): 4 s on 4 vCPUs (Intel Xeon).", "PBEsol relaxation (4 atoms, 864 k-points, 6 steps): 19 s on 4 vCPUs (Intel Xeon).", "PBEsol relaxation (4 atoms, 4,800 k-points, 4 steps): 18 s on 16 vCPUs (Intel Xeon).", "PBEsol+SOC DFPT electron–phonon coupling with its ground state, Boltzmann resistivity and Eliashberg equations (4 atoms, 972 k-points, 36-point q-mesh, 18,432-point fine k- and q-mesh): 45 min on 60 vCPUs (Intel Xeon).", "Together these used 45 vCPU-hours."]}}